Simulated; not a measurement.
{"formula": "Zn5Ga2Al12", "space_group": "Immm", "property": "plasma frequency and Fermi velocity", "method": {"name": "r²SCAN", "program": "The DFT code and BoltzTraP2 26.3.1", "known_error": "In our tests on 28 metals, its plasma frequencies missed the measured ones by 13% in the median and were mostly too high, most of all in the magnets Fe and FeSn, at 1.7 and 2.6 times the measured."}, "notes": ["BoltzTraP2 interpolated the bands from 13920 irreducible k-points. The sums over the Fermi surface are at 300 K, without spin–orbit coupling. The plasma frequency is Drude's, unscreened. All electrons are taken to have one mean free path λ, which isn't calculated. Correlations that make electrons heavier are left out."], "structure": {"cell": {"a": 3.955, "b": 7.935, "c": 19.7}, "sites": [["Zn", "2a", 0, 0, 0], ["Zn", "4i", 0, 0, 0.1997], ["Zn", "4j", 0.5, 0, 0.3008], ["Ga", "4h", 0, 0.2349, 0.5], ["Al", "4i", 0, 0, 0.4014], ["Al", "4j", 0.5, 0, 0.0985], ["Al", "8l", 0, 0.2513, 0.0981], ["Al", "8l", 0, 0.2513, 0.2997]], "relaxed_in": "r²SCAN", "starting_structure": "a calculated one from the Alexandria database"}, "values": {"plasma_frequency_eV": 8.71, "rms_fermi_velocity_1e5_m_per_s": 11.6, "resistivity_times_mean_free_path_1e-16_ohm_m2": 7.99, "lowest_plasma_frequency_eV": 8.35, "highest_plasma_frequency_eV": 9.2, "resistivity_times_mean_free_path_along_best_axis_1e-16_ohm_m2": 7.36, "resistivity_times_mean_free_path_along_worst_axis_1e-16_ohm_m2": 8.51}, "ground_state": {"method": "r²SCAN", "program": "dft", "energy_above_hull_meV_per_atom": 72, "magnetic_order": "none"}, "notes_on_the_results": {"notes": ["The plasma frequency is 9.20 eV along a, 8.55 along c and 8.35 along b, with a root mean square of 8.71. On their own k-mesh, these sums have 0.35 states per eV and atom at the Fermi level.", "The resistivity times λ is 7.36 × 10⁻¹⁶ Ω m² along a, 8.18 along c and 8.51 along b, with a harmonic mean of 7.99."]}, "run_times": {"this_property": ["r²SCAN single point with band energies, 27 runs (19 atoms, 200 k-points): from 12 s (bands at 48 k-points) to 72 s (bands at 1,392 k-points) on 16 vCPUs (AMD EPYC), summing to 18 min.", "BoltzTraP2, band interpolation and Boltzmann transport, 5 runs (19 atoms): from 13 s (13 bands, 48 irreducible k-points) to 53 s (14 bands, 2,186 irreducible k-points) on 4 vCPUs (AMD EPYC), summing to 2.5 min.", "BoltzTraP2, band interpolation and Boltzmann transport, 2 runs (19 atoms): 2.4 min (14 bands, 6,431 irreducible k-points) and 21 min (13 bands, 13,920 irreducible k-points) on 32 vCPUs.", "Together these used 18 vCPU-hours."]}}